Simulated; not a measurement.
{"pair": "Al–Pd", "atomic_numbers": [13, 46], "series": ["Short-range repulsion between Al and another atom", "Short-range repulsion between Pd and another atom"], "about": "The energy of two neutral atoms as they're pushed together, over that of the separate atoms in the same method. It sets how an ion scatters and slows in plasma etching, sputtering and implantation. Each value is that of the lowest electronic state found with the nuclei at rest. A real collision can be too fast to stay in that state, and can eject electrons, and in a solid the neighbours change the last few eV.", "method": "All-electron calculations in PySCF, spin-unrestricted, with scalar relativity (spin-free X2C), Gaussian nuclei, density fitting and no spin–orbit coupling. The basis is Dyall's uncontracted all-electron triple-zeta one, to which we added even-tempered diffuse functions, and d and f functions in its gaps. It has no counterpoise correction. Of the functionals, r²SCAN is the main one, and only ωB97M-V has a term for dispersion.", "search": "At each distance r²SCAN searched the spins and the numbers of filled σ, π, δ and φ orbitals, in the like double-zeta basis, with real orbitals and the symmetry C2v. It moved one electron at a time, tried the neighbouring distances' configurations and orbitals, and tried opposite spins on the two atoms. The other methods ranked up to twelve of its configurations within 2 eV of its lowest, in that basis. Its own lowest few and each of theirs were then run in the triple-zeta basis, where each method gives its lowest. They all start from r²SCAN's orbitals, so they can miss a state that it puts higher or lacks, as where Hartree–Fock would part the two spins further, or slide into another of the same symmetry. No solution's stability was tested, so one may be a saddle point, and too high. For each free atom, up to eight within 2 eV were run in every method. A d-block atom was also run from every high-spin filling of its s and d orbitals, and of their hybrids. Under about 100 eV, Hartree–Fock then made a like search of its own for the pair, and gives the lower of its two results. MP2 and CCSD(T) weren't run on that search's states.", "correlated_methods": "CCSD(T) is unrestricted MP2 in the triple-zeta basis, plus the difference between CCSD(T) and MP2 in the double-zeta one, without its highest empty orbitals. For the pair it's the lowest over the configurations that are lowest in r²SCAN, ωB97M-V or MP2. A run with an amplitude over 0.6 has broken down, and isn't counted, for the pair or for an atom. CCSD(T) also needs the same Hartree–Fock determinant in both bases. So under 100 eV it isn't given where a jump in the difference between their MP2 correlation energies suggests otherwise, as at about 0.2% of points. MP2 and CCSD(T) correlate the outer 29 of the 59 electrons, and are given only at distances where a gap still lies between those and the rest. In MP2 tests of four heavy pairs that freeze shallow shells, that raised the repulsion by up to 4% at 20 to 110 eV, and by up to 16% at a few eV.", "formulas": "ZBL, Kr–C and Molière aren't calculations of this pair. They're the general screened Coulomb formulas that simulators of sputtering and implantation use, with the last two on Firsov's screening length, as in SDTrimSP's manual (Mutzke et al., report IPP 2019-02).", "numerical_checks": "A sample of 89 pairs was searched again, about twice as widely. Atoms with open d shells are the hardest to search, and there is one such atom in 39 of those pairs, and two in 14. Of the sample's 1845 distances, the second search was over 0.05 eV lower at 5 (at worst by 0.08 eV, for Mg–La at 2.2 Å, or 4% of its energy of 2.11 eV), and the first at 4 (at worst by 0.12 eV, for Br–Zr at 2 Å, or 7.1% of its energy of -1.67 eV). At 24 test geometries of 12 pairs, a much finer grid, exact integrals on the same density, and dropping fewer nearly dependent functions each moved r²SCAN's repulsion by at most 0.004 eV, and at most 0.7%.", "lab_check": "This sort of pair hasn't been checked against measurements, which we have only for pairs of noble gases. Pairs of noble gases missed our check against 26 curves of 14 pairs, which were fitted to the scattering of fast beams between 1954 and 1974, and mostly come from one review (Leonas, Sov. Phys. Usp. 15, 266 (1973)). At the middles of those curves, from 0.4 to 78 eV, r²SCAN's closest approach is off by a mean 5.4% (the mark was 5%, the signed mean is +3.7% and the worst 13%), CCSD(T)'s by 5.4% and the ZBL formula's by 9.7%. In its changes between pairs, of a mean 0.61 Å, r²SCAN is off by 21% (the mark was a third), with the right sign in 219 of the 222 over 0.1 Å.", "free_atoms_in_r²SCAN": {"Al": {"spin": 1, "highest_filled_level_eV": -3.33}, "Pd": {"spin": 0, "highest_filled_level_eV": -4.03, "spin_in_other_methods": {"Hartree–Fock": 2}}}, "energies_eV": [{"distance_Å": 0.2, "r²SCAN": 10782.3, "LDA": 10764.7, "PBE0": 10779.1, "ωB97M-V": 10783.7, "Hartree–Fock": 10791.4, "MP2": 10788.6, "CCSD(T)": 10788.8, "ZBL": 10737.2, "Kr–C": 10557.7, "Molière": 10256.6}, {"distance_Å": 0.25, "r²SCAN": 6611.4, "LDA": 6597.2, "PBE0": 6609.0, "ωB97M-V": 6612.7, "Hartree–Fock": 6617.8, "MP2": 6615.2, "CCSD(T)": 6615.3, "ZBL": 6628.0, "Kr–C": 6571.2, "Molière": 6524.3}, {"distance_Å": 0.3, "r²SCAN": 4345.5, "LDA": 4332.8, "PBE0": 4343.7, "ωB97M-V": 4346.8, "Hartree–Fock": 4351.7, "MP2": 4348.7, "CCSD(T)": 4348.8, "ZBL": 4330.0, "Kr–C": 4328.2, "Molière": 4432.3}, {"distance_Å": 0.35, "r²SCAN": 3026.0, "LDA": 3014.7, "PBE0": 3024.8, "ωB97M-V": 3027.7, "Hartree–Fock": 3033.5, "MP2": 3029.6, "CCSD(T)": 3030.0, "ZBL": 2950.3, "Kr–C": 2967.4, "Molière": 3152.1}, {"distance_Å": 0.4, "r²SCAN": 2160.5, "LDA": 2151.6, "PBE0": 2159.7, "ωB97M-V": 2162.3, "Hartree–Fock": 2166.4, "MP2": 2163.4, "CCSD(T)": 2163.7, "ZBL": 2077.3, "Kr–C": 2097.3, "Molière": 2315.9}, {"distance_Å": 0.45, "r²SCAN": 1549.8, "LDA": 1542.9, "PBE0": 1549.3, "ωB97M-V": 1551.4, "Hartree–Fock": 1553.4, "MP2": 1551.3, "CCSD(T)": 1551.5, "ZBL": 1502.0, "Kr–C": 1518.8, "Molière": 1742.3}, {"distance_Å": 0.5, "r²SCAN": 1132.4, "LDA": 1126.7, "PBE0": 1132.1, "ωB97M-V": 1133.8, "Hartree–Fock": 1135.3, "MP2": 1133.3, "CCSD(T)": 1133.5, "ZBL": 1109.8, "Kr–C": 1122.2, "Molière": 1334.0}, {"distance_Å": 0.6, "r²SCAN": 644.9, "LDA": 640.2, "PBE0": 644.7, "ωB97M-V": 645.8, "Hartree–Fock": 647.9, "MP2": 645.7, "CCSD(T)": 645.6, "ZBL": 637.9, "Kr–C": 643.3, "Molière": 811.7}, {"distance_Å": 0.7, "r²SCAN": 390.1, "LDA": 386.5, "PBE0": 390.1, "ωB97M-V": 391.0, "Hartree–Fock": 392.4, "MP2": 390.8, "CCSD(T)": 390.8, "ZBL": 386.3, "Kr–C": 388.0, "Molière": 510.9}, {"distance_Å": 0.8, "r²SCAN": 244.6, "LDA": 241.7, "PBE0": 244.7, "ωB97M-V": 245.9, "Hartree–Fock": 246.8, "MP2": 245.3, "CCSD(T)": 245.4, "ZBL": 243.1, "Kr–C": 243.3, "Molière": 329.1}, {"distance_Å": 0.9, "r²SCAN": 154.9, "LDA": 152.6, "PBE0": 155.1, "ωB97M-V": 156.2, "Hartree–Fock": 157.0, "MP2": 155.5, "CCSD(T)": 155.7, "ZBL": 157.6, "Kr–C": 157.1, "Molière": 215.5}, {"distance_Å": 1.0, "r²SCAN": 96.75, "LDA": 94.54, "PBE0": 97.07, "ωB97M-V": 97.78, "Hartree–Fock": 99.17, "MP2": 97.02, "CCSD(T)": 97.25, "ZBL": 104.7, "Kr–C": 103.8, "Molière": 143.0}, {"distance_Å": 1.1, "r²SCAN": 58.85, "LDA": 57.16, "PBE0": 59.33, "ωB97M-V": 59.89, "Hartree–Fock": 61.42, "MP2": 59.07, "CCSD(T)": 59.35, "ZBL": 70.97, "Kr–C": 69.85, "Molière": 95.81}, {"distance_Å": 1.2, "r²SCAN": 35.44, "LDA": 34.12, "PBE0": 35.99, "ωB97M-V": 36.47, "Hartree–Fock": 37.78, "MP2": 35.66, "CCSD(T)": 35.93, "ZBL": 48.98, "Kr–C": 47.64, "Molière": 64.74}, {"distance_Å": 1.3, "r²SCAN": 20.93, "LDA": 19.85, "PBE0": 21.51, "ωB97M-V": 21.94, "Hartree–Fock": 23.16, "MP2": 21.14, "CCSD(T)": 21.41, "ZBL": 34.35, "Kr–C": 32.85, "Molière": 44.06}, {"distance_Å": 1.4, "r²SCAN": 11.82, "LDA": 10.9, "PBE0": 12.42, "ωB97M-V": 12.82, "Hartree–Fock": 14.04, "MP2": 12.01, "CCSD(T)": 12.3, "ZBL": 24.45, "Kr–C": 22.85, "Molière": 30.16}, {"distance_Å": 1.5, "r²SCAN": 6.033, "LDA": 5.216, "PBE0": 6.634, "ωB97M-V": 7.02, "Hartree–Fock": 8.286, "MP2": 6.188, "CCSD(T)": 6.515, "ZBL": 17.63, "Kr–C": 16.0, "Molière": 20.75}, {"distance_Å": 1.6, "r²SCAN": 2.323, "LDA": 1.572, "PBE0": 2.921, "ωB97M-V": 3.295, "Hartree–Fock": 4.633, "MP2": 2.436, "CCSD(T)": 2.808, "ZBL": 12.88, "Kr–C": 11.27, "Molière": 14.34}, {"distance_Å": 1.8, "r²SCAN": -1.547, "LDA": -2.212, "PBE0": -0.963, "ωB97M-V": -0.62, "Hartree–Fock": 0.83, "MP2": -1.481, "CCSD(T)": -1.067, "ZBL": 7.106, "Kr–C": 5.675, "Molière": 6.929}, {"distance_Å": 2.0, "r²SCAN": -2.961, "LDA": -3.562, "PBE0": -2.4, "ωB97M-V": -2.094, "Hartree–Fock": -0.638, "MP2": -2.834, "CCSD(T)": -2.493, "ZBL": 4.075, "Kr–C": 2.898, "Molière": 3.39}], "closest_approach": {"about": "The turning point of a head-on collision with that energy in the centre-of-mass frame, by interpolating each method's energies.", "values": [{"energy_eV": 1, "distance_Å": {"r²SCAN": 1.65, "LDA": 1.621, "PBE0": 1.676, "ωB97M-V": 1.693, "Hartree–Fock": 1.786, "MP2": 1.654, "CCSD(T)": 1.671, "ZBL": 2.559, "Kr–C": 2.323, "Molière": 2.348}, "formulas'_errors_in_%_of_r²SCAN's_distance": {"ZBL": 55.1, "Kr–C": 40.8, "Molière": 42.3}, "of_the_methods_but_Hartree–Fock": {"spread_in_%_of_r²SCAN's_distance": 4.4, "against_ZBL": "all stop the atoms closer together"}}, {"energy_eV": 3, "distance_Å": {"r²SCAN": 1.578, "LDA": 1.555, "PBE0": 1.597, "ωB97M-V": 1.61, "Hartree–Fock": 1.665, "MP2": 1.582, "CCSD(T)": 1.593, "ZBL": 2.116, "Kr–C": 1.99, "Molière": 2.034}, "formulas'_errors_in_%_of_r²SCAN's_distance": {"ZBL": 34.1, "Kr–C": 26.1, "Molière": 28.9}, "of_the_methods_but_Hartree–Fock": {"spread_in_%_of_r²SCAN's_distance": 3.5, "against_ZBL": "all stop the atoms closer together"}}, {"energy_eV": 10, "distance_Å": {"r²SCAN": 1.427, "LDA": 1.413, "PBE0": 1.437, "ωB97M-V": 1.443, "Hartree–Fock": 1.465, "MP2": 1.43, "CCSD(T)": 1.435, "ZBL": 1.683, "Kr–C": 1.635, "Molière": 1.699}, "formulas'_errors_in_%_of_r²SCAN's_distance": {"ZBL": 18.0, "Kr–C": 14.6, "Molière": 19.0}, "of_the_methods_but_Hartree–Fock": {"spread_in_%_of_r²SCAN's_distance": 2.1, "against_ZBL": "all stop the atoms closer together"}}, {"energy_eV": 30, "distance_Å": {"r²SCAN": 1.232, "LDA": 1.224, "PBE0": 1.236, "ωB97M-V": 1.239, "Hartree–Fock": 1.247, "MP2": 1.234, "CCSD(T)": 1.235, "ZBL": 1.339, "Kr–C": 1.325, "Molière": 1.401}, "formulas'_errors_in_%_of_r²SCAN's_distance": {"ZBL": 8.7, "Kr–C": 7.5, "Molière": 13.7}, "of_the_methods_but_Hartree–Fock": {"spread_in_%_of_r²SCAN's_distance": 1.2, "against_ZBL": "all stop the atoms closer together"}}, {"energy_eV": 100, "distance_Å": {"r²SCAN": 0.993, "LDA": 0.988, "PBE0": 0.994, "ωB97M-V": 0.995, "Hartree–Fock": 0.998, "MP2": 0.994, "CCSD(T)": 0.994, "ZBL": 1.012, "Kr–C": 1.009, "Molière": 1.089}, "formulas'_errors_in_%_of_r²SCAN's_distance": {"ZBL": 1.9, "Kr–C": 1.6, "Molière": 9.7}, "of_the_methods_but_Hartree–Fock": {"spread_in_%_of_r²SCAN's_distance": 0.7, "against_ZBL": "all stop the atoms closer together"}}, {"energy_eV": 300, "distance_Å": {"r²SCAN": 0.756, "LDA": 0.753, "PBE0": 0.756, "ωB97M-V": 0.757, "Hartree–Fock": 0.757, "MP2": 0.756, "CCSD(T)": 0.756, "ZBL": 0.754, "Kr–C": 0.754, "Molière": 0.822}, "formulas'_errors_in_%_of_r²SCAN's_distance": {"ZBL": -0.3, "Kr–C": -0.2, "Molière": 8.7}, "of_the_methods_but_Hartree–Fock": {"spread_in_%_of_r²SCAN's_distance": 0.4, "against_ZBL": "they disagree on the sign"}}, {"energy_eV": 1000, "distance_Å": {"r²SCAN": 0.521, "LDA": 0.52, "PBE0": 0.521, "ωB97M-V": 0.521, "Hartree–Fock": 0.521, "MP2": 0.521, "CCSD(T)": 0.521, "ZBL": 0.518, "Kr–C": 0.52, "Molière": 0.557}, "formulas'_errors_in_%_of_r²SCAN's_distance": {"ZBL": -0.6, "Kr–C": -0.2, "Molière": 6.9}, "of_the_methods_but_Hartree–Fock": {"spread_in_%_of_r²SCAN's_distance": 0.2, "against_ZBL": "all stop the atoms farther apart"}}, {"energy_eV": 3000, "distance_Å": {"r²SCAN": 0.3512, "LDA": 0.3507, "PBE0": 0.3512, "ωB97M-V": 0.3513, "Hartree–Fock": 0.3516, "MP2": 0.3514, "CCSD(T)": 0.3514, "ZBL": 0.3477, "Kr–C": 0.3485, "Molière": 0.3577}, "formulas'_errors_in_%_of_r²SCAN's_distance": {"ZBL": -1.0, "Kr–C": -0.8, "Molière": 1.8}, "of_the_methods_but_Hartree–Fock": {"spread_in_%_of_r²SCAN's_distance": 0.2, "against_ZBL": "all stop the atoms farther apart"}}]}, "momentum_transfer_cross_section": {"about": "The classical scattering integral of 1 − cos θ over the impact area, at that energy in the centre-of-mass frame, by our own quadrature. A calculated curve counts only where it's positive, so the pair's attraction is left out. The nuclear stopping is the energy that the moving atom loses to one at rest, integrated over the impact area, and so is that area times half its loss in a head-on collision. It's for the elements' mean masses, and leaves out electronic stopping.", "values": [{"energy_eV": 100, "area_Å²": {"r²SCAN": 3.59, "LDA": 3.55, "PBE0": 3.59, "ωB97M-V": 3.6, "Hartree–Fock": 3.62, "MP2": 3.59, "CCSD(T)": 3.59, "ZBL": 3.83, "Kr–C": 3.8, "Molière": 4.37}, "formulas'_errors_in_%_of_r²SCAN's_area": {"ZBL": 6.7, "Kr–C": 6.1, "Molière": 21.9}, "nuclear_stopping": {"Al on Pd": {"energy_in_the_laboratory_eV": 125, "eV_Å²": {"r²SCAN": 145.0, "ZBL": 155.0}}, "Pd on Al": {"energy_in_the_laboratory_eV": 494, "eV_Å²": {"r²SCAN": 572.0, "ZBL": 610.0}}}}, {"energy_eV": 300, "area_Å²": {"r²SCAN": 2.21, "LDA": 2.2, "PBE0": 2.21, "ωB97M-V": 2.21, "Hartree–Fock": 2.22, "MP2": 2.21, "CCSD(T)": 2.21, "ZBL": 2.19, "Kr–C": 2.2, "Molière": 2.6}, "formulas'_errors_in_%_of_r²SCAN's_area": {"ZBL": -0.7, "Kr–C": -0.5, "Molière": 17.6}, "nuclear_stopping": {"Al on Pd": {"energy_in_the_laboratory_eV": 376, "eV_Å²": {"r²SCAN": 268.0, "ZBL": 266.0}}, "Pd on Al": {"energy_in_the_laboratory_eV": 1483, "eV_Å²": {"r²SCAN": 1060.0, "ZBL": 1050.0}}}}, {"energy_eV": 1000, "area_Å²": {"r²SCAN": 1.1, "LDA": 1.1, "PBE0": 1.1, "ωB97M-V": 1.1, "Hartree–Fock": 1.1, "MP2": 1.1, "CCSD(T)": 1.1, "ZBL": 1.09, "Kr–C": 1.09, "Molière": 1.28}, "formulas'_errors_in_%_of_r²SCAN's_area": {"ZBL": -1.5, "Kr–C": -0.9, "Molière": 16.3}, "nuclear_stopping": {"Al on Pd": {"energy_in_the_laboratory_eV": 1254, "eV_Å²": {"r²SCAN": 446.0, "ZBL": 439.0}}, "Pd on Al": {"energy_in_the_laboratory_eV": 4944, "eV_Å²": {"r²SCAN": 1760.0, "ZBL": 1730.0}}}}, {"energy_eV": 3000, "area_Å²": {"r²SCAN": 0.528, "LDA": 0.527, "PBE0": 0.528, "ωB97M-V": 0.529, "Hartree–Fock": 0.529, "MP2": 0.529, "CCSD(T)": 0.529, "ZBL": 0.515, "Kr–C": 0.519, "Molière": 0.573}, "formulas'_errors_in_%_of_r²SCAN's_area": {"ZBL": -2.5, "Kr–C": -1.8, "Molière": 8.5}, "nuclear_stopping": {"Al on Pd": {"energy_in_the_laboratory_eV": 3761, "eV_Å²": {"r²SCAN": 641.0, "ZBL": 625.0}}, "Pd on Al": {"energy_in_the_laboratory_eV": 14833, "eV_Å²": {"r²SCAN": 2530.0, "ZBL": 2470.0}}}}]}, "electronic_states": {"about": "In r²SCAN. The screening is the energy as a share of the bare nuclei's repulsion. The spin is the excess of electrons with one spin over those with the other, or 2S. Where S² is well over S(S + 1), the determinant mixes several spin states, and its spin needn't be the true ground state's. Other methods' spins are given where their lowest configuration's differs. A dipole is positive if the second atom's end is. The next configuration's energy is over the lowest's, and is given only where one that was run lies within 1 eV. It has to differ in its numbers of σ, π, δ or φ electrons, or of doubly filled orbitals.", "values": [{"distance_Å": 0.2, "screening": 0.25, "electrons": "24 σ, 27 π, 8 δ", "spin": 1, "S²": 0.77, "highest_filled_level_eV": -5.81, "dipole_D": -0.74, "starts_tried": 5}, {"distance_Å": 0.25, "screening": 0.192, "electrons": "24 σ, 27 π, 8 δ", "spin": 1, "S²": 0.77, "highest_filled_level_eV": -5.91, "dipole_D": -1.74, "starts_tried": 6}, {"distance_Å": 0.3, "screening": 0.151, "electrons": "24 σ, 27 π, 8 δ", "spin": 1, "S²": 0.77, "highest_filled_level_eV": -5.92, "dipole_D": -2.56, "next_configuration_eV": 0.83, "starts_tried": 7}, {"distance_Å": 0.35, "screening": 0.123, "electrons": "25 σ, 26 π, 8 δ", "spin": 3, "S²": 3.77, "highest_filled_level_eV": -5.57, "dipole_D": -1.73, "spin_in_other_methods": {"ωB97M-V": 1}, "next_configuration_eV": 0.3, "starts_tried": 13}, {"distance_Å": 0.4, "screening": 0.1, "electrons": "25 σ, 26 π, 8 δ", "spin": 3, "S²": 3.75, "highest_filled_level_eV": -5.57, "dipole_D": 0.0, "next_configuration_eV": 0.95, "starts_tried": 12}, {"distance_Å": 0.45, "screening": 0.081, "electrons": "25 σ, 26 π, 8 δ", "spin": 3, "S²": 3.75, "highest_filled_level_eV": -5.64, "dipole_D": 0.19, "starts_tried": 11}, {"distance_Å": 0.5, "screening": 0.0658, "electrons": "25 σ, 26 π, 8 δ", "spin": 3, "S²": 3.76, "highest_filled_level_eV": -6.04, "dipole_D": 0.71, "starts_tried": 11}, {"distance_Å": 0.6, "screening": 0.0449, "electrons": "24 σ, 27 π, 8 δ", "spin": 1, "S²": 0.76, "highest_filled_level_eV": -5.54, "dipole_D": 2.22, "next_configuration_eV": 0.72, "starts_tried": 10}, {"distance_Å": 0.7, "screening": 0.0317, "electrons": "25 σ, 26 π, 8 δ", "spin": 3, "S²": 3.75, "highest_filled_level_eV": -5.06, "dipole_D": 1.11, "spin_in_other_methods": {"LDA": 1, "ωB97M-V": 1}, "next_configuration_eV": 0.08, "starts_tried": 10}, {"distance_Å": 0.8, "screening": 0.0227, "electrons": "25 σ, 26 π, 8 δ", "spin": 3, "S²": 3.75, "highest_filled_level_eV": -5.3, "dipole_D": 1.99, "starts_tried": 12}, {"distance_Å": 0.9, "screening": 0.0162, "electrons": "25 σ, 26 π, 8 δ", "spin": 3, "S²": 3.76, "highest_filled_level_eV": -4.74, "dipole_D": 3.44, "starts_tried": 13}, {"distance_Å": 1.0, "screening": 0.0112, "electrons": "27 σ, 24 π, 8 δ", "spin": 1, "S²": 0.75, "highest_filled_level_eV": -3.72, "dipole_D": -0.39, "spin_in_other_methods": {"Hartree–Fock": 3}, "next_configuration_eV": 0.05, "starts_tried": 12}, {"distance_Å": 1.1, "screening": 0.00752, "electrons": "27 σ, 24 π, 8 δ", "spin": 1, "S²": 0.75, "highest_filled_level_eV": -3.59, "dipole_D": -1.08, "next_configuration_eV": 0.25, "starts_tried": 12}, {"distance_Å": 1.2, "screening": 0.00494, "electrons": "27 σ, 24 π, 8 δ", "spin": 1, "S²": 0.76, "highest_filled_level_eV": -3.59, "dipole_D": -1.32, "next_configuration_eV": 0.49, "starts_tried": 8}, {"distance_Å": 1.3, "screening": 0.00316, "electrons": "27 σ, 24 π, 8 δ", "spin": 1, "S²": 0.76, "highest_filled_level_eV": -3.67, "dipole_D": -1.23, "next_configuration_eV": 0.71, "starts_tried": 6}, {"distance_Å": 1.4, "screening": 0.00192, "electrons": "27 σ, 24 π, 8 δ", "spin": 1, "S²": 0.76, "highest_filled_level_eV": -3.79, "dipole_D": -1.03, "next_configuration_eV": 0.91, "starts_tried": 6}, {"distance_Å": 1.5, "screening": 0.00105, "electrons": "27 σ, 24 π, 8 δ", "spin": 1, "S²": 0.76, "highest_filled_level_eV": -3.9, "dipole_D": -0.83, "starts_tried": 6}, {"distance_Å": 1.6, "screening": 0.000432, "electrons": "27 σ, 24 π, 8 δ", "spin": 1, "S²": 0.76, "highest_filled_level_eV": -3.99, "dipole_D": -0.64, "starts_tried": 8}, {"distance_Å": 1.8, "screening": -0.000323, "electrons": "27 σ, 24 π, 8 δ", "spin": 1, "S²": 0.76, "highest_filled_level_eV": -4.11, "dipole_D": -0.3, "starts_tried": 13}, {"distance_Å": 2.0, "screening": -0.000688, "electrons": "27 σ, 24 π, 8 δ", "spin": 1, "S²": 0.76, "highest_filled_level_eV": -4.2, "dipole_D": -0.2, "starts_tried": 13}]}, "convergence_with_the_basis": [{"distance_Å": 0.35, "r²SCAN_eV": {"double_zeta": 3061.1, "triple_zeta": 3026.0, "quadruple_zeta": 3023.0}, "triple_over_quadruple_in_%": 0.1}, {"distance_Å": 0.8, "r²SCAN_eV": {"double_zeta": 247.4, "triple_zeta": 244.6, "quadruple_zeta": 244.2}, "triple_over_quadruple_in_%": 0.2}, {"distance_Å": 1.2, "r²SCAN_eV": {"double_zeta": 35.91, "triple_zeta": 35.44, "quadruple_zeta": 35.39}, "triple_over_quadruple_in_%": 0.1}, {"distance_Å": 1.6, "r²SCAN_eV": {"double_zeta": 2.504, "triple_zeta": 2.323, "quadruple_zeta": 2.302}, "triple_over_quadruple_in_%": 0.9}], "against_VASP": {"about": "How close VASP's PAW files can come. These are other runs than those above: r²SCAN without spin and with Fermi smearing of 0.3 eV, for the pair and its atoms, so that both codes treat spin and occupations alike. The values are free energies. VASP had its PBE-made files, a cubic box of 11 Å and the stated cutoff. Its error is against PySCF with all electrons, and includes those of its frozen cores, its overlapping spheres, its cutoff and its box, and that of PySCF's basis. The box's reached 3.5% in tests with Cs, at 3 eV. VASP's error is given as a percentage only where the all-electron repulsion is over 3 eV. A null is a run that didn't converge or finish, as VASP's may not where its spheres overlap far.", "values": [{"distance_Å": 0.8, "all_electrons_eV": 245.7, "VASP_eV": {"Al and Pd at 400 eV": 51.75, "Al and Pd_pv at 400 eV": 73.8, "Al_sv_GW and Pd_sv_GW at 900 eV": null}, "error_in_%": {"Al and Pd at 400 eV": -78.9, "Al and Pd_pv at 400 eV": -70.0}}, {"distance_Å": 0.9, "all_electrons_eV": 155.9, "VASP_eV": {"Al and Pd at 400 eV": 37.11, "Al and Pd_pv at 400 eV": 51.93, "Al_sv_GW and Pd_sv_GW at 900 eV": null}, "error_in_%": {"Al and Pd at 400 eV": -76.2, "Al and Pd_pv at 400 eV": -66.7}}, {"distance_Å": 1.0, "all_electrons_eV": 96.88, "VASP_eV": {"Al and Pd at 400 eV": 28.61, "Al and Pd_pv at 400 eV": 39.29, "Al_sv_GW and Pd_sv_GW at 900 eV": 37.09}, "error_in_%": {"Al and Pd at 400 eV": -70.5, "Al and Pd_pv at 400 eV": -59.4, "Al_sv_GW and Pd_sv_GW at 900 eV": -61.7}}, {"distance_Å": 1.1, "all_electrons_eV": 59.11, "VASP_eV": {"Al and Pd at 400 eV": 22.81, "Al and Pd_pv at 400 eV": 30.63, "Al_sv_GW and Pd_sv_GW at 900 eV": 36.83}, "error_in_%": {"Al and Pd at 400 eV": -61.4, "Al and Pd_pv at 400 eV": -48.2, "Al_sv_GW and Pd_sv_GW at 900 eV": -37.7}}, {"distance_Å": 1.2, "all_electrons_eV": 35.8, "VASP_eV": {"Al and Pd at 400 eV": 17.84, "Al and Pd_pv at 400 eV": 23.34, "Al_sv_GW and Pd_sv_GW at 900 eV": 30.18}, "error_in_%": {"Al and Pd at 400 eV": -50.2, "Al and Pd_pv at 400 eV": -34.8, "Al_sv_GW and Pd_sv_GW at 900 eV": -15.7}}, {"distance_Å": 1.3, "all_electrons_eV": 21.36, "VASP_eV": {"Al and Pd at 400 eV": 13.17, "Al and Pd_pv at 400 eV": 16.72, "Al_sv_GW and Pd_sv_GW at 900 eV": 20.99}, "error_in_%": {"Al and Pd at 400 eV": -38.3, "Al and Pd_pv at 400 eV": -21.7, "Al_sv_GW and Pd_sv_GW at 900 eV": -1.7}}, {"distance_Å": 1.4, "all_electrons_eV": 12.28, "VASP_eV": {"Al and Pd at 400 eV": 8.881, "Al and Pd_pv at 400 eV": 10.96, "Al_sv_GW and Pd_sv_GW at 900 eV": 12.57}, "error_in_%": {"Al and Pd at 400 eV": -27.7, "Al and Pd_pv at 400 eV": -10.8, "Al_sv_GW and Pd_sv_GW at 900 eV": 2.3}}, {"distance_Å": 1.5, "all_electrons_eV": 6.505, "VASP_eV": {"Al and Pd at 400 eV": 5.218, "Al and Pd_pv at 400 eV": 6.315, "Al_sv_GW and Pd_sv_GW at 900 eV": 6.707}, "error_in_%": {"Al and Pd at 400 eV": -19.8, "Al and Pd_pv at 400 eV": -2.9, "Al_sv_GW and Pd_sv_GW at 900 eV": 3.1}}, {"distance_Å": 1.6, "all_electrons_eV": 2.793, "VASP_eV": {"Al and Pd at 400 eV": 2.339, "Al and Pd_pv at 400 eV": 2.873, "Al_sv_GW and Pd_sv_GW at 900 eV": 2.896}}, {"distance_Å": 1.8, "all_electrons_eV": -1.096, "VASP_eV": {"Al and Pd at 400 eV": -1.164, "Al and Pd_pv at 400 eV": -1.049, "Al_sv_GW and Pd_sv_GW at 900 eV": -1.076}}, {"distance_Å": 2.0, "all_electrons_eV": -2.531, "VASP_eV": {"Al and Pd at 400 eV": -2.567, "Al and Pd_pv at 400 eV": -2.53, "Al_sv_GW and Pd_sv_GW at 900 eV": -2.533}}]}, "run_times": ["a free atom's levels in PySCF, in r²SCAN and then Hartree–Fock, to choose its frozen core, 2 runs (1 atoms): 2 to 4 s each on 16 vCPUs (AMD EPYC).", "all-electron runs of a free atom in PySCF: a search of its configurations in r²SCAN, and then LDA, PBE0, ωB97M-V, Hartree–Fock, MP2 and CCSD(T), 2 runs (1 atoms): 10 to 96 s each on 16 vCPUs (AMD EPYC).", "all-electron runs of the pair at each distance in PySCF: a search of its configurations in r²SCAN, and then LDA, PBE0, ωB97M-V, Hartree–Fock, MP2 and CCSD(T) (2 atoms): 1,637 s on 32 vCPUs (Intel Xeon).", "a search of the pair's configurations, in all-electron Hartree–Fock in PySCF (2 atoms): 485 s on 16 vCPUs (AMD EPYC).", "all-electron runs of a free atom in PySCF, from each high-spin filling of its s and d orbitals: r²SCAN, LDA, PBE0, ωB97M-V, Hartree–Fock, MP2 and CCSD(T) (1 atoms): 70 s on 16 vCPUs (AMD EPYC).", "all-electron r²SCAN single points without spin in PySCF, of the pair and its atoms (2 atoms): 108 s on 16 vCPUs (AMD EPYC)."]}